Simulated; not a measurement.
{"formula": "NbOF3", "space_group": "Cmcm", "property": "infrared spectrum", "method": {"name": "r²SCAN+rVV10, from the harmonic vibrations at Γ and the Born charges, with the response to a field in r²SCAN", "program": "dft", "known_error": "In our tests of r²SCAN on 200 measured infrared and Raman lines of 41 crystals, half of the frequencies were within 1.6% and nine in ten within 7%, soft ones worst, but no intensity was compared with a measurement."}, "notes": ["By symmetry, the optical modes are 3Ag + 3B1g + B2g + 2B3g, seen in Raman spectra alone; 5B1u + 6B2u + 4B3u, seen in infrared spectra alone; and 3Au, seen in neither.", "Only a few kinds of bond are examined in naming a mode's motion, so it may also stretch others.", "The lines are at their harmonic, transverse frequencies. Stability away from Γ wasn't calculated. Intensities are areas, averaged over directions and for a mole of the formula as it's written. A relative one has the largest as 100, and is null where symmetry forbids the line. Brackets give the direction of the field that is absorbed. Only the main shares of the kinetic energy are given.", "The remaining notes are on the crystal's structure and ground state.", "In a wide-gap oxide of Ti, V, Nb, Ta, Mo or W, the gap in r²SCAN+rVV10 is typically 0 to 15% below the measured edge of absorption, by our tests."], "values": {"infrared_active_lines": 15, "strongest_line_cm-1": 553, "its_intensity_km_per_mol": 1832, "total_intensity_km_per_mol": 5956, "highest_polar_longitudinal_frequency_cm-1": 1031, "lines": [{"frequency_cm-1": 68, "symmetry": "B1u (∥ c)", "relative_intensity": 43, "raman_active": false, "kinetic_energy": "F 59%, Nb 40%"}, {"frequency_cm-1": 76, "symmetry": "B1u (∥ c)", "relative_intensity": 0, "raman_active": false, "kinetic_energy": "F 71%, O 29%"}, {"frequency_cm-1": 84, "symmetry": "Au", "relative_intensity": null, "raman_active": false, "kinetic_energy": "F 96%"}, {"frequency_cm-1": 119, "symmetry": "B2u (∥ b)", "relative_intensity": 13, "raman_active": false, "kinetic_energy": "F 78%, Nb 21%"}, {"frequency_cm-1": 125, "symmetry": "B3u (∥ a)", "relative_intensity": 0, "raman_active": false, "kinetic_energy": "F 82%, O 17%"}, {"frequency_cm-1": 137, "symmetry": "B1g", "relative_intensity": null, "raman_active": true, "kinetic_energy": "Nb 72%, F 28%"}, {"frequency_cm-1": 155, "symmetry": "Ag", "relative_intensity": null, "raman_active": true, "kinetic_energy": "F 98%"}, {"frequency_cm-1": 187, "symmetry": "B1u (∥ c)", "relative_intensity": 12, "raman_active": false, "kinetic_energy": "O 59%, F 39%"}, {"frequency_cm-1": 190, "symmetry": "B2u (∥ b)", "relative_intensity": 14, "raman_active": false, "kinetic_energy": "F 74%, Nb 16%"}, {"frequency_cm-1": 205, "symmetry": "B3g", "relative_intensity": null, "raman_active": true, "kinetic_energy": "F 96%"}, {"frequency_cm-1": 231, "symmetry": "B2g", "relative_intensity": null, "raman_active": true, "kinetic_energy": "F 100%"}, {"frequency_cm-1": 243, "symmetry": "B1g", "relative_intensity": null, "raman_active": true, "kinetic_energy": "F 100%"}, {"frequency_cm-1": 243, "symmetry": "Au", "relative_intensity": null, "raman_active": false, "kinetic_energy": "O 68%, F 32%"}, {"frequency_cm-1": 298, "symmetry": "B3u (∥ a)", "relative_intensity": 5, "raman_active": false, "kinetic_energy": "F 42%, O 40%, Nb 17%"}, {"frequency_cm-1": 302, "symmetry": "Au", "relative_intensity": null, "raman_active": false, "kinetic_energy": "F 71%, O 29%"}, {"frequency_cm-1": 333, "symmetry": "B3u (∥ a)", "relative_intensity": 0, "raman_active": false, "kinetic_energy": "F 67%, O 33%"}, {"frequency_cm-1": 342, "symmetry": "B2u (∥ b)", "relative_intensity": 6, "raman_active": false, "kinetic_energy": "O 76%, F 22%"}, {"frequency_cm-1": 362, "symmetry": "Ag", "relative_intensity": null, "raman_active": true, "kinetic_energy": "Nb 95%"}, {"frequency_cm-1": 393, "symmetry": "B3g", "relative_intensity": null, "raman_active": true, "kinetic_energy": "Nb 96%"}, {"frequency_cm-1": 425, "symmetry": "B1u (∥ c)", "relative_intensity": 32, "raman_active": false, "kinetic_energy": "F 86%", "motion": "stretches Nb–F"}, {"frequency_cm-1": 429, "symmetry": "B2u (∥ b)", "relative_intensity": 31, "raman_active": false, "kinetic_energy": "F 86%", "motion": "stretches Nb–F"}, {"frequency_cm-1": 553, "symmetry": "B1u (∥ c)", "relative_intensity": 100, "raman_active": false, "kinetic_energy": "O 88%", "motion": "stretches Nb–O"}, {"frequency_cm-1": 615, "symmetry": "B2u (∥ b)", "relative_intensity": 11, "raman_active": false, "kinetic_energy": "F 93%", "motion": "stretches Nb–F"}, {"frequency_cm-1": 633, "symmetry": "B3u (∥ a)", "relative_intensity": 34, "raman_active": false, "kinetic_energy": "F 75%, Nb 25%", "motion": "stretches Nb–F"}, {"frequency_cm-1": 650, "symmetry": "Ag", "relative_intensity": null, "raman_active": true, "kinetic_energy": "F 96%", "motion": "stretches Nb–F"}, {"frequency_cm-1": 656, "symmetry": "B1g", "relative_intensity": null, "raman_active": true, "kinetic_energy": "F 73%, Nb 27%", "motion": "stretches Nb–F"}, {"frequency_cm-1": 950, "symmetry": "B2u (∥ b)", "relative_intensity": 24, "raman_active": false, "kinetic_energy": "O 87%", "motion": "stretches Nb–O"}]}, "structure": {"cell": {"a": 8.184, "b": 5.575, "c": 5.615}, "sites": [["Nb", "4c", 0, 0.2236, 0.25], ["O", "4a", 0, 0, 0], ["F", "4b", 0, 0.5, 0], ["F", "8g", 0.224, 0.2902, 0.25]], "relaxed_in": "r²SCAN+rVV10", "starting_structure": "a calculated one from the Open Quantum Materials Database"}, "ground_state": {"method": "r²SCAN+rVV10", "program": "dft", "energy_above_hull_meV_per_atom": 0, "magnetic_order": "none"}, "notes_on_the_results": {"notes": ["The Born charges, as means over directions and each element's atoms, are 6.76 for Nb, −2.91 for O and −1.28 for F. A line's dipole needn't follow from the mean Born charges, since their principal values run from 5.16 to 8.32 for Nb, from −7.10 to −0.76 for O and from −3.70 to −0.55 for F."]}, "run_times": {"this_property": ["r²SCAN+rVV10 finite-difference Γ-point phonons with their ground state (10 atoms, 72 k-points): 23 s on 16 vCPUs (AMD EPYC).", "r²SCAN DFPT permittivity and Born charges with their ground state (10 atoms, 72 k-points, further k-points of its own for the field's response): 26 s on 16 vCPUs (AMD EPYC).", "Together these used 13 vCPU-minutes."]}}